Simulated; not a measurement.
{"formula": "CmPN2", "space_group": "C2/c", "property": "refractive index and optical absorption", "method": {"name": "r²SCAN by independent particles, moved to HSE06's gap, without excitons, local fields, phonons or spin–orbit coupling", "program": "dft", "known_error": "We have no test on magnets, and in our tests on 54 other crystals with direct gaps over 1.2 eV, it missed the refractive index measured below the gap by 3% on average."}, "notes": ["The onsets share the error of HSE06's gap. We have no test on such magnets, and in our tests on four magnetic dioxides of actinides HSE06 missed the measured gap by 0.3 eV on average.", "Coordinates of k are in the reciprocal axes of the conventional cell.", "The remaining notes are on the crystal's structure and ground state.", "Nearly all the compounds of Cm from which the hull is built are copies of like elements' compounds, so a missing competing phase is likelier than usual.", "The gap in r²SCAN is typically 20 to 30% too narrow, by our tests.", "r²SCAN can choose the wrong magnetic order, or give one to a crystal that really has none."], "values": {"refractive_index_at_long_wavelengths": 2.52, "electronic_permittivity": 6.34, "refractive_index_at_589_nm": 2.72, "refractive_index_at_589_nm_by_polarisation": {"at 56° from a": 2.45, "along b": 2.7, "at 29° from c": 2.99}, "birefringence_at_long_wavelengths": 0.414, "birefringence_at_589_nm": 0.539, "abbe_number": null, "onset_of_direct_absorption_at_1_per_μm_eV": 2.64, "onset_above_band_gap_eV": 0.75, "onset_of_direct_absorption_at_10_per_μm_eV": 2.91, "direct_absorption_at_589_nm_per_μm": 0, "efficiency_of_an_ideal_solar_cell_0.5_μm_thick_by_direct_absorption_percent": 7.0}, "structure": {"cell": {"a": 6.918, "b": 6.142, "c": 6.727, "beta": 117.04}, "sites": [["Cm", "4e", 0, 0.1504, 0.25], ["P", "4e", 0, 0.6505, 0.25], ["N", "8f", 0.1281, 0.2066, 0.6494]], "relaxed_in": "r²SCAN", "starting_structure": "a guess, made by putting other elements into another crystal's structure, with its cell estimated from like compounds, by learned potentials and a fit to DFT's volumes"}, "ground_state": {"method": "r²SCAN", "program": "dft", "energy_above_hull_meV_per_atom": 41, "magnetic_order": "antiferromagnetic"}, "notes_on_the_results": {"notes": ["Every transition is moved up by 0.83 eV, which makes the least direct gap 2.51 eV, as in HSE06. The band gap in HSE06 is 1.89 eV, and without phonons nothing is absorbed between the two.", "The transition across r²SCAN's least direct gap, at a point near k = (0, 0.56, 0), is weak: its Kane energy 2|p|²/m is 0.06 eV, as a mean over polarisations. No transition at that point up to 3.0 eV higher has a mean Kane energy of 1 eV.", "Some polarisation reaches 1 per μm at 2.56 eV, and at 2.76 eV all of them do, a spread of 0.20 eV. The first polarisation lies at 14° from a and the last at 41° from c, 90° apart.", "Up to 10 eV, the mean ε₂, smoothed by 0.1 eV, has peaks of 5.3 at 4.8 eV and 7.0 at 6.8 eV.", "The mean index rises by 0.2669 from 656 to 486 nm, for an Abbe number of 6.5, which doesn't count, since the crystal absorbs at or near those wavelengths.", "Sunlight (AM1.5G) offers 17.1 mA/cm² above the band gap of 1.89 eV, of which a film 500 nm thick on a mirror, with no reflection at its front, absorbs 4.9 by direct transitions. With only the radiative loss of a perfect absorber with that gap, a film's efficiency would be 7.0%. With so indirect a gap a real film also absorbs with a phonon's help, as silicon does, and could be far more efficient.", "In a magnet one shift for all transitions is crude, and those within an ion's own shell, which colour many such crystals, are missing. Local fields, which are strong in a molecule or a molecular ion, would lower the index most along its bonds, and can halve the birefringence. If p, d or f levels of Cm form a band edge, spin–orbit coupling mixes them, which can brighten a weak or forbidden transition, though not one that parity forbids, and can shrink the spread between polarisations. r²SCAN misplaces the f levels of Cm, so the transitions from or to them are unreliable."]}, "run_times": {"this_property": ["HSE06 single point with band energies (8 atoms, 63 k-points, bands at 10 k-points, spin-polarised): 3.7 min on 16 vCPUs (Intel Xeon).", "r²SCAN single point with independent-particle optics, 2 runs (8 atoms, 288 k-points, spin-polarised): 99 s (1 k-point for the optics, 37 empty bands) and 16 min (51 empty bands, k·p interpolation between the k-points) on 4 vCPUs (Intel Xeon).", "Together these used 2.2 vCPU-hours."]}}